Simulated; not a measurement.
{"formula": "La4MnSn8", "space_group": "Pmm2", "property": "altermagnetism and spin splitting", "method": {"name": "r²SCAN", "program": "dft", "known_error": "Its classing of a given order agreed with a second analysis for all 137 antiferromagnets in our tests, so it is as sure as the calculated order and structure."}, "notes": ["The values leave out spin–orbit coupling.", "The remaining notes are on the crystal's structure and ground state.", "r²SCAN can give a metal moments that are too large, or that the real one lacks, and can choose the wrong order."], "structure": {"cell": {"a": 4.48, "b": 4.622, "c": 18.133}, "sites": [["La", "1a", 0, 0, 0], ["La", "1b", 0, 0.5, 0.4912], ["La", "1c", 0.5, 0, 0.2055], ["La", "1d", 0.5, 0.5, 0.7037], ["Mn", "1a", 0, 0, 0.7815], ["Sn", "1a", 0, 0, 0.3514], ["Sn", "1a", 0, 0, 0.6359], ["Sn", "1b", 0, 0.5, 0.1583], ["Sn", "1b", 0, 0.5, 0.8607], ["Sn", "1c", 0.5, 0, 0.5327], ["Sn", "1c", 0.5, 0, 0.864], ["Sn", "1d", 0.5, 0.5, 0.0534], ["Sn", "1d", 0.5, 0.5, 0.345]], "relaxed_in": "r²SCAN", "starting_structure": "a calculated one from the Alexandria database"}, "values": {"is_altermagnet": false, "largest_spin_moment_within_a_sphere_μB": 3.81}, "ground_state": {"method": "r²SCAN", "program": "dft", "energy_above_hull_meV_per_atom": 28, "magnetic_order": "antiferromagnetic"}, "notes_on_the_results": {"notes": ["In the calculated order, spins are parallel out to 4.48 Å, and opposed in all of the Mn–Mn pairs at 4.62 Å and in all at 6.44 Å. The real crystal's pattern can be another.", "It isn't an altermagnet, since a translation takes one spin's atoms to the other's, which makes the two spins' bands the same at every k-point. None of the orders that were searched is one."]}}